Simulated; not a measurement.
{"formula": "Sr6Y2Al4O15", "space_group": "C2", "property": "electric field gradients and quadrupole couplings", "method": {"name": "r²SCAN", "program": "dft", "known_error": "In our tests on 74 crystals, 83 quadrupole couplings of various elements lay typically 10% from the measured ones, and within 25% four times in five, though small ones can be far off."}, "notes": ["The gradients are for atoms at rest. Vzz is the tensor's principal value of largest size. A coupling is the size of eQVzz/h, for the isotope's tabulated quadrupole moment Q (Stone, IAEA, INDC(NDS)-0833, 2021). A site's number counts its element's sites in the structure's order.", "The remaining notes are on the crystal's structure and ground state.", "The gap in r²SCAN is typically 20 to 30% too narrow, by our tests."], "caution": "Some of these results are doubtful; see the notes after them.", "values": {"sites": {"Sr1": {"Vzz_1e21_V_per_m2": -9.23, "asymmetry": 0.29, "isotope": "87Sr", "quadrupole_coupling_size_MHz": 68.1, "highest_NQR_line_MHz": 11.3}, "Sr2": {"Vzz_1e21_V_per_m2": 4.58, "asymmetry": 0.15, "isotope": "87Sr", "quadrupole_coupling_size_MHz": 33.8, "highest_NQR_line_MHz": 5.62}, "Sr3": {"Vzz_1e21_V_per_m2": 6.22, "asymmetry": 0.67, "isotope": "87Sr", "quadrupole_coupling_size_MHz": 45.9, "highest_NQR_line_MHz": 7.35}, "Sr4": {"Vzz_1e21_V_per_m2": 9.79, "asymmetry": 0.42, "isotope": "87Sr", "quadrupole_coupling_size_MHz": 72.2, "highest_NQR_line_MHz": 11.9}, "Y": {"Vzz_1e21_V_per_m2": -5.99, "asymmetry": 0.07}, "Al1": {"Vzz_1e21_V_per_m2": -2.14, "asymmetry": 0.63, "Vzz_axis": "at 22° to its shortest bond (to O)", "isotope": "27Al", "quadrupole_coupling_size_MHz": 7.6, "highest_NQR_line_MHz": 2.14}, "Al2": {"Vzz_1e21_V_per_m2": -1.93, "asymmetry": 0.57, "Vzz_axis": "at 24° to its shortest bond (to O)", "isotope": "27Al", "quadrupole_coupling_size_MHz": 6.85, "highest_NQR_line_MHz": 1.95}, "O1": {"Vzz_1e21_V_per_m2": 1.63, "asymmetry": 0.21, "isotope": "17O", "quadrupole_coupling_size_MHz": 1.01, "highest_NQR_line_MHz": 0.301}, "O2": {"Vzz_1e21_V_per_m2": 1.59, "asymmetry": 0.7, "isotope": "17O", "quadrupole_coupling_size_MHz": 0.984, "highest_NQR_line_MHz": 0.274}, "O3": {"Vzz_1e21_V_per_m2": -1.51, "asymmetry": 0.93, "isotope": "17O", "quadrupole_coupling_size_MHz": 0.932, "highest_NQR_line_MHz": 0.249}, "O4": {"Vzz_1e21_V_per_m2": 1.25, "asymmetry": 0.1, "isotope": "17O", "quadrupole_coupling_size_MHz": 0.772, "highest_NQR_line_MHz": 0.231}, "O5": {"Vzz_1e21_V_per_m2": -2.31, "asymmetry": 0.65, "isotope": "17O", "quadrupole_coupling_size_MHz": 1.43, "highest_NQR_line_MHz": 0.4}, "O6": {"Vzz_1e21_V_per_m2": 1.32, "asymmetry": 0.28, "isotope": "17O", "quadrupole_coupling_size_MHz": 0.819, "highest_NQR_line_MHz": 0.242}, "O7": {"Vzz_1e21_V_per_m2": -0.39, "asymmetry": 0.35, "isotope": "17O", "quadrupole_coupling_size_MHz": 0.241, "highest_NQR_line_MHz": 0.071}, "O8": {"Vzz_1e21_V_per_m2": 1.16, "asymmetry": 0.34, "isotope": "17O", "quadrupole_coupling_size_MHz": 0.721, "highest_NQR_line_MHz": 0.211}}}, "structure": {"cell": {"a": 17.58, "b": 5.733, "c": 7.697, "beta": 90.75}, "sites": [["Sr", "2a", 0, 0, 0], ["Sr", "2b", 0, 0.9351, 0.5], ["Sr", "4c", 0.1591, 0.5644, 0.9671], ["Sr", "4c", 0.1733, 0.5451, 0.5042], ["Y", "4c", 0.157, 0.0404, 0.2463], ["Al", "4c", 0.0131, 0.5004, 0.2267], ["Al", "4c", 0.1907, 0.0521, 0.7561], ["O", "2a", 0, 0.5037, 0], ["O", "4c", 0.0432, 0.2159, 0.272], ["O", "4c", 0.0706, 0.6136, 0.6918], ["O", "4c", 0.0883, 0.7039, 0.2589], ["O", "4c", 0.1371, 0.0324, 0.9481], ["O", "4c", 0.1592, 0.0398, 0.5372], ["O", "4c", 0.2399, 0.3199, 0.7667], ["O", "4c", 0.2393, 0.3293, 0.2269]], "relaxed_in": "r²SCAN", "starting_structure": "a calculated one from the Materials Project"}, "ground_state": {"method": "r²SCAN", "program": "dft", "energy_above_hull_meV_per_atom": 0, "magnetic_order": "none"}, "notes_on_the_results": {"notes": ["By Löwdin's projections, Al1's p orbital along the axis of Vzz holds 0.45 electrons, and the two across it 0.43 each on average; Al2's p orbital along the axis of Vzz holds 0.46 electrons, and the two across it 0.43 each on average. These counts move charge from anions to cations, so they compare only between sites with like neighbours, and to about 0.03 electron. So small an imbalance says little about the gradient.", "Where the asymmetry is near 1, Vzz's sign and axis say little."]}, "run_times": {"this_property": ["r²SCAN single point with electric field gradients (27 atoms, 120 k-points): 11 s on 16 vCPUs (AMD EPYC).", "r²SCAN single point (27 atoms, 120 k-points): 21 s on 16 vCPUs (AMD EPYC).", "Together these used 8.5 vCPU-minutes."]}}